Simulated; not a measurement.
{"formula": "La2Ni3CuGa4", "space_group": "P-4m2", "property": "plasma frequency and Fermi velocity", "method": {"name": "r²SCAN", "program": "The DFT code and BoltzTraP2 26.3.1", "known_error": "In our tests on 28 metals, its plasma frequencies missed the measured ones by 13% in the median and were mostly too high, most of all in the magnets Fe and FeSn, at 1.7 and 2.6 times the measured."}, "notes": ["BoltzTraP2 interpolated the bands from 765 irreducible k-points. The sums over the Fermi surface are at 300 K, without spin–orbit coupling. The plasma frequency is Drude's, unscreened. All electrons are taken to have one mean free path λ, which isn't calculated. Correlations that make electrons heavier are left out."], "structure": {"cell": {"a": 4.26, "c": 9.684}, "sites": [["La", "2g", 0, 0.5, 0.2481], ["Ni", "1a", 0, 0, 0], ["Ni", "2g", 0, 0.5, 0.6269], ["Cu", "1b", 0.5, 0.5, 0], ["Ga", "1c", 0.5, 0.5, 0.5], ["Ga", "1d", 0, 0, 0.5], ["Ga", "2g", 0, 0.5, 0.8761]], "relaxed_in": "r²SCAN", "starting_structure": "a calculated one from the Alexandria database"}, "values": {"plasma_frequency_eV": 4.25, "rms_fermi_velocity_1e5_m_per_s": 4.06, "resistivity_times_mean_free_path_1e-16_ohm_m2": 11.6, "lowest_plasma_frequency_eV": 3.07, "highest_plasma_frequency_eV": 4.73, "resistivity_times_mean_free_path_along_best_axis_1e-16_ohm_m2": 9.24, "resistivity_times_mean_free_path_along_worst_axis_1e-16_ohm_m2": 23.7}, "ground_state": {"method": "r²SCAN", "program": "dft", "energy_above_hull_meV_per_atom": 20, "magnetic_order": "none"}, "notes_on_the_results": {"notes": ["The plasma frequency is 4.73 eV in the ab plane and 3.07 along c, with a root mean square of 4.25. On their own k-mesh, these sums have 0.74 states per eV and atom at the Fermi level.", "The resistivity times λ is 9.24 × 10⁻¹⁶ Ω m² in the ab plane and 23.7 along c, with a harmonic mean of 11.6."]}, "run_times": {"this_property": ["r²SCAN single point with band energies (10 atoms, 256 k-points, bands at 56 k-points): 31 s on 4 vCPUs (AMD EPYC).", "r²SCAN single point with band energies, 6 runs (10 atoms, 256 k-points): from 13 s (bands at 126 k-points) to 45 s (bands at 765 k-points) on 16 vCPUs (AMD EPYC), summing to 2.6 min.", "BoltzTraP2, band interpolation and Boltzmann transport, 4 runs (10 atoms, 8 bands): from 3 s (56 irreducible k-points) to 7 s (765 irreducible k-points) on 4 vCPUs (AMD EPYC), summing to 18 s.", "Together these used 46 vCPU-minutes."]}}